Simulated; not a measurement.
{"formula": "MnNi14Pt", "space_group": "Amm2", "property": "magnetic ground state among collinear orders", "method": {"name": "r²SCAN", "program": "dft", "known_error": "On metals of V to Ni other than oxides and halides in our tests, it told rightly whether a magnet has a net moment or is an antiferromagnet in 82 of 96, made strong magnets' net moments 14% too large on average, and gave moments to 13 of 22 that have no magnetic order. Its competing phases and elements may have used any of our builds. Put on one zero, their energies agreed within 0.13 meV per atom in nine of ten, but about one magnetic run in fifty ended in another state."}, "notes": ["The moments are spins alone, and a site's is that within a sphere whose radius is about 0.4 of its atom's shortest bond.", "A label such as Ni1 counts that element's sites, in the structure's order.", "The values with spin–orbit coupling rest on a further run, with no atom moved and the spins started along c. All the others leave it out.", "Moments that are too large can reverse the polarisation's sign, as they do in iron.", "In our tests r²SCAN made most magnetic metals' net moments too large, a few by over half. A weak moment can be several times too large, and even a large one may not be real."], "caution": "Some of these results are doubtful; see the notes after them.", "structure": {"cell": {"a": 8.174, "b": 5.021, "c": 8.658}, "sites": [["Mn", "2a", 0, 0, 0], ["Ni", "2b", 0.5, 0, 0.1651], ["Ni", "2b", 0.5, 0, 0.6643], ["Ni", "4c", 0.2543, 0, 0.8311], ["Ni", "4c", 0.2544, 0, 0.3284], ["Ni", "4d", 0, 0.2508, 0.249], ["Ni", "4e", 0.5, 0.2519, 0.9132], ["Ni", "8f", 0.258, 0.247, 0.0821], ["Pt", "2a", 0, 0, 0.4983]], "relaxed_in": "r²SCAN", "starting_structure": "a calculated one from the Alexandria database"}, "values": {"magnetic_order": "ferromagnetic", "kind_of_order_is_decided_in_this_method": true, "net_moment_μB_per_formula_unit": 14.18, "magnetisation_T": 0.93, "site_moments_μB": {"Mn": 3.58, "Ni1": 0.79, "Ni2": 0.8, "Ni3": 0.85, "Ni4": 0.84, "Ni5": 0.71, "Ni6": 0.82, "Ni7": 0.8, "Pt": 0.3}, "spin_polarisation_at_fermi_level_percent": -71, "with_spin_orbit": {"sizes_of_spin_moments_μB": {"Mn": 3.59, "Ni": {"from": 0.73, "to": 0.86}, "Pt": 0.31}, "net_spin_moment_μB_per_formula_unit": 14.4}, "without_it_on_the_same_k_points": {"sizes_of_spin_moments_μB": {"Mn": 3.6, "Ni": {"from": 0.74, "to": 0.86}, "Pt": 0.32}, "net_spin_moment_μB_per_formula_unit": 14.47}, "list_of_orders": [{"order": "parallel spins", "energy_meV_per_magnetic_atom": 0}, {"order": "spins opposed in none of the Mn–Mn pairs at 5.00 Å and half at 8.17 Å", "energy_meV_per_magnetic_atom": 14.7}, {"order": "spins opposed in none of the Mn–Mn pairs at 5.00 Å and all at 8.17 Å", "energy_meV_per_magnetic_atom": 31}, {"order": "parallel spins on Mn with Ni1, Ni2, Ni3, Ni4, Ni5, Ni6 and Ni7 opposed", "energy_meV_per_magnetic_atom": 43}, {"order": "spins opposed in all of the Mn–Mn pairs at 5.00 Å and none at 8.17 Å", "energy_meV_per_magnetic_atom": 64}]}, "ground_state": {"method": "r²SCAN", "program": "dft", "energy_above_hull_meV_per_atom": 53}, "notes_on_the_results": {"notes": ["By their coarse meshes of k-points, the list's energies can be several meV off.", "The polarisation is averaged over about 0.1 eV, and is negative since it favours the minority spin.", "This is the lowest state found from eight collinear starts. The list's distances and energies, per Mn or Ni atom, are from rougher runs with fewer k-points, on the structure relaxed from parallel spins. With the two compared states relaxed and with the full k-points, the best other state of short period (spins opposed in none of the pairs at 5.00 Å and all at 8.17 Å) lies 30 meV per Mn or Ni atom higher. An order that turns over less often, as with two layers up and two down, or unevenly, as with one spin in four, lies closer to parallel spins, at +14.8 meV per Mn or Ni atom with the full k-points, but isn't counted as the best other state. The list leaves out further states, from +61 up."]}}